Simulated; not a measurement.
{"formula": "Ba3AsP", "space_group": "Cmmm", "property": "orbital make-up of the electronic states", "method": {"name": "r²SCAN+rVV10, with Löwdin's projections of the states", "program": "our DFT code", "known_error": "In our tests on 61 crystals, our DFT code and VASP agreed within 0.05 eV on a centre and 1 point on a share nine times in ten, but another choice of orbitals often changes a share by 10 to 60% of itself, and typically moves a centre by 0.1 eV, or by 0.3 for an early metal's d and 0.7 for a metal's p."}, "notes": ["Our DFT code projects the states on free atoms' orbitals, made orthogonal by Löwdin's method, and our own script averages over energy, so counts and shares are approximate.", "A shell's centre is the mean energy of the middle 80% of its filled states, over all its element's atoms, and its marks are the means around their 10% and 90% points. Its count includes its share of the bonds, so a formally empty shell has one too.", "Energies are from the valence-band top, and states are counted down to −17 eV. A shell may have gaps between its marks, so its centre is a mean and needn't be a level. Weight in a distant band can pull a mark far out, and the centre too.", "The shares of the highest filled and the lowest empty state are means over any states that are degenerate with them. Those within 0.3 eV can differ, since a flatter band nearby can outweigh that state.", "The rest of the states lies in shells that aren't named, such as most elements' outer s, or in no orbital, as between the atoms. Most metals' empty p shells aren't projected on, so their neighbours' counts and shares take in part of that weight.", "The empty d shell of Ba is projected on for the shares, and not for the counts.", "The d shell of Ba is wide enough to take in part of the neighbours' states, so its weight in the filled states can be too high.", "These states are calculated without spin–orbit coupling, which would split Ba 5p."], "caution": "The crystal's structure or ground state is in some doubt; see the notes after the results.", "values": {"filled_shells": {"Ba 5p": {"electrons_per_atom": 6.0, "centre_eV": -13.68, "lower_mark_eV": -14.2, "upper_mark_eV": -13.2}, "As 4s": {"electrons_per_atom": 1.8, "centre_eV": -9.21, "lower_mark_eV": -9.9, "upper_mark_eV": -9.0}, "As 4p": {"electrons_per_atom": 4.9, "centre_eV": -1.24, "lower_mark_eV": -2.0, "upper_mark_eV": -0.6}, "P 3p": {"electrons_per_atom": 5.0, "centre_eV": -1.3, "lower_mark_eV": -2.2, "upper_mark_eV": -0.7}}, "shares_within_0.3_eV_of_the_valence_band_top_percent": {"As 4p": 52, "P 3p": 30, "Ba 5d": 13, "the rest": 4}, "shares_within_0.3_eV_of_the_conduction_band_bottom_percent": {"Ba 5d": 68, "As 4s": 5, "As 4p": 3, "P 3p": 2, "the rest": 22}, "shares_of_the_highest_filled_state_percent": {"As 4p": 57, "P 3p": 34, "Ba 5d": 4, "the rest": 5}, "shares_of_the_lowest_empty_state_percent": {"Ba 5d": 63, "As 4s": 8, "the rest": 29}}, "structure": {"cell": {"a": 10.661, "b": 15.816, "c": 4.54}, "sites": [["Ba", "4i", 0, 0.3544, 0], ["Ba", "8q", 0.1842, 0.1148, 0.5], ["As", "2a", 0, 0, 0], ["As", "2c", 0.5, 0, 0.5], ["P", "4e", 0.25, 0.25, 0]], "relaxed_in": "r²SCAN+rVV10", "starting_structure": "a calculated one from the Alexandria database"}, "ground_state": {"method": "r²SCAN+rVV10", "program": "our DFT code", "energy_above_hull_meV_per_atom": 113, "magnetic_order": "none"}, "notes_on_the_results": {"notes": ["The highest energy at which Ba 5p holds most of the states is −13.20 eV, and the next band begins 3.70 eV above that.", "The remaining notes are on the crystal's structure and ground state.", "In r²SCAN+rVV10, a gap as narrow as this crystal's is often half the real one, or less."]}, "run_times": {"this_property": ["Our DFT code, r²SCAN+rVV10 single point with density of states, 2 runs (10 atoms, 112 k-points, 588-point k-mesh for the density of states): 31 to 43 s each on 16 vCPUs.", "Of these, the runs added for the analysis of the shells (methods run: r²SCAN+rVV10) used 11 vCPU-minutes.", "Of these, the runs added for the analysis of the band edges (methods run: r²SCAN+rVV10) used 8.3 vCPU-minutes.", "A calculation may also rest on runs that weren't added for it."]}}